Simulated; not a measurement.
{"formula": "CsRb2TlCl4", "space_group": "P2/m", "property": "Bader charges", "method": {"name": "r²SCAN+rVV10, with Bader's analysis of the density", "program": "our DFT code", "known_error": "In our tests on over 100 crystals, our DFT code's and VASP's mean charges of an element differed by 0.01 e in the median, and by about 0.3 e at most, in perchlorates, where our DFT code's match a calculation with all the electrons."}, "notes": ["A Bader charge is not an oxidation state: in a salt it's usually smaller, and in an alloy it also counts how the atoms share the space.", "Our own script averages the atoms' charges, and gives any maximum of the density on a bond between two like atoms of a non-metal or metalloid to those atoms.", "The values leave out spin–orbit coupling.", "The remaining notes are on the crystal's structure and ground state.", "Without spin–orbit coupling, the gap in r²SCAN+rVV10 of a halide of Tl or Pb is typically about 10% too narrow.", "With spin–orbit coupling a gap in r²SCAN+rVV10 is usually too narrow, so it needn't be nearer the real one than the gap without."], "values": {"mean_charges_e": {"Cs": 0.84, "Rb": 0.85, "Tl": 0.73, "Cl": -0.82}, "mean_basin_volumes_Å3": {"Cs": 38.1, "Rb": 28.8, "Tl": 34.7, "Cl": 38.0}}, "structure": {"cell": {"a": 8.059, "b": 4.658, "c": 8.1, "beta": 109.34}, "sites": [["Cs", "1a", 0, 0, 0], ["Rb", "1f", 0, 0.5, 0.5], ["Rb", "1g", 0.5, 0, 0.5], ["Tl", "1e", 0.5, 0.5, 0], ["Cl", "2m", 0.2591, 0, 0.7478], ["Cl", "2n", 0.2641, 0.5, 0.2594]], "relaxed_in": "r²SCAN+rVV10", "starting_structure": "a calculated one from the Alexandria database"}, "ground_state": {"method": "r²SCAN+rVV10", "program": "our DFT code", "energy_above_hull_meV_per_atom": 31, "magnetic_order": "none"}, "run_times": {"this_property": ["Our DFT code, r²SCAN+rVV10 single point with Bader charges (8 atoms, 128 k-points): 25 s on 4 vCPUs (Intel Xeon)."]}}